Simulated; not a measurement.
{"formula": "LaPdBi", "space_group": "F-43m", "property": "self-trapping of a carrier as a small polaron", "of": {"carrier": "hole"}, "method": {"name": "r²SCAN+rVV10 supercell at one k-point, searched from several distortions in PBEsol, with the carrier's self-interaction avoided by taking its energy from an orbital of the distorted, neutral cell and its forces from a run with a twentieth of it", "program": "VASP 6.6.1, with our DFT code for the permittivities", "known_error": "In 34 cases in oxides and halides, of which only three were free holes, it agreed with measurement on whether a carrier traps itself."}, "notes": ["A starting distortion around a single atom was calculated for Bi, Pd and La. Much of the valence-band top lies on Pd.", "The values leave out spin–orbit coupling.", "The remaining notes are on the crystal's structure and ground state.", "The ground state's two gaps alone don't show whether spin–orbit coupling has inverted the bands.", "Without spin–orbit coupling, the gap in r²SCAN+rVV10 of a compound of Pb, Bi or Po can be far wider than the real one, as it is in PbTe and Bi₂Te₃.", "With spin–orbit coupling a gap in r²SCAN+rVV10 is usually too narrow, unless the bands are inverted, so it needn't be nearer the real one than the gap without."], "values": {"trapping_energy_eV": 0.0}, "structure": {"cell": {"a": 6.888}, "sites": [["La", "4a", 0, 0, 0], ["Pd", "4c", 0.25, 0.25, 0.25], ["Bi", "4b", 0.5, 0.5, 0.5]], "relaxed_in": "r²SCAN+rVV10", "starting_structure": "a calculated one from the Materials Project"}, "ground_state": {"method": "r²SCAN+rVV10", "program": "our DFT code", "energy_above_hull_meV_per_atom": 0, "magnetic_order": "none"}, "notes_on_the_results": {"notes": ["The supercell has 48 atoms, and its images lie 11.9 Å apart. In that cell, at one mean-value k-point, away from Γ, VASP relaxed three starting distortions with PBEsol, in which none bound the hole, and then the likeliest of them with r²SCAN+rVV10. In r²SCAN+rVV10, at that k-point, the undistorted cell's highest filled orbital is 40% on Bi, 31% on La and 29% on Pd, counting only what lies within spheres about the atoms.", "No self-trapped hole was found. From the likeliest starting structure it spread too far to count as localised in both functionals, even when the forces that it exerts on the atoms were artificially increased. So the trapping energy is given as 0. A large polaron, wider than the cell, isn't ruled out."]}, "run_times": {"this_property": ["Our DFT code, r²SCAN single point, 2 runs (3 atoms): 5 s (5×5×5 k-mesh) and 5 s (8×8×8 k-mesh) on 4 vCPUs (AMD EPYC).", "Our DFT code, r²SCAN single point with band energies, 2 runs (3 atoms, 7×7×7 k-mesh): 4 s (bands at 8 k-points) and 7 s (bands at 69 k-points) on 4 vCPUs (AMD EPYC).", "Our DFT code, r²SCAN DFPT Γ-point phonons, permittivity and Born charges with their ground state (3 atoms, 8×8×8 k-mesh, 12×12×12 k-mesh for the density and further k-points of its own for the field's response): 52 s on 4 vCPUs (Intel Xeon)."]}}